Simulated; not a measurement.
{"step": "Ir(acac)2* + O* → Ir(acac)* + CH3C(O)2CHC(CH3)O*", "abbreviations": {"acac": "acetylacetonate, C5H7O2"}, "face": "Ir(100)", "about": "Part of a network of reactions for the thermal atomic layer deposition of Ir on itself. The slab was cut from the crystal at rev-vdW-DF2's lattice (a = 3.859 Å), and is 7.7 Å thick, with its lowest 60% of atoms held. In rev-vdW-DF2 its surface energy is 22% above that of the lowest face that was tried, (111). In rev-vdW-DF2's tests of this slab with Cl, CO and an adatom, a finer k-mesh than the energies' moved an energy of adsorption by up to 0.009 eV (0.5%), a wider cell (where the site was the same) by 0.02 eV (0.9%), and more held layers by 0.06 eV (3.3%), where the percentages are of those energies' mean size. This face is as it was cut. A real clean Ir(100) takes on a denser, nearly hexagonal top layer, which many adsorbates undo, and which wasn't calculated.", "method": "Plane-wave PAW DFT in our DFT code. rev-vdW-DF2 made the structures and vibrations, from starts that learned potentials proposed, and r²SCAN+rVV10, optB88-vdW and RPBE are single points on those structures. optB88-vdW is close kin to rev-vdW-DF2, so their agreement shows little, and RPBE has no dispersion, so it binds large fragments too weakly. A star marks what is adsorbed. Each fragment is alone in its cell on a clean face, where a film that grows is crowded and rough. Energies are electronic, with no zero-point energy unless they say so. The slab is Ir125, with its lowest 75 atoms held, in a cell of 1.86 nm² by 25 Å, with a dipole correction. Its k-mesh is 2×2 shifted for structures and 3×3 shifted for energies, which are extrapolated from a Gaussian smearing of 0.2 eV. Each energy had a search for lower electronic states. rev-vdW-DF2's also tested for a magnet, and the other methods have spin only where it found one. Wavenumbers are with the slab held still, so by the reduced mass the stretch of a bond to one of its atoms is too low, by up to about half where that atom is much the lighter. Reactants and products are each at their lowest found, and apart, from runs that aren't among those timed here. Atoms count as bonded within 1.22 times the sum of their covalent radii plus 0.1 Å, and hollows of different stacking aren't told apart.", "search": "The learned potential PET-MAD began 64 scans, and refined the lowest. Another learned potential climbed from 32 copies of the lowest tops. A second search began from a low pose of Ir(acac)2* that DFT had relaxed. DFT tried 1 of the lowest paths, and a lower one may exist. Moves between sites and conformers are taken to be faster than the step. One calculator jumped between all these structures, which is the likely cause of any warning on its trajectory's energy.", "known_errors": ["Against 15 barriers of small molecules on Ru, Rh, Ir and NiAl, derived from measurements (three are those of functionals that match molecular beams, one of them RPBE), the mean absolute error was 0.41 eV (46% of the mean size) in rev-vdW-DF2, 0.50 (55%) in r²SCAN+rVV10, 0.35 (39%) in optB88-vdW and 0.16 (18%) in RPBE. On average rev-vdW-DF2 put the 7 from the gas 0.56 eV (77%) too low, the 5 splittings on the surface 0.29 eV (31%) too low and the 3 recombinations 0.28 eV (22%) too high. In rev-vdW-DF2, 29 differences between them of over 0.2 eV (0.87 on average) were 58% off, and 86% had the right sign. So rev-vdW-DF2 missed our pass mark (0.2 eV and 25%, with differences under 50% off and 85% right in sign). RPBE met it. Trends between faces are barely tested. No measured case had a halogen, a precursor or a large ligand, or was on Mo or a silicide.", "In all 26 whole reactions that were checked against tabulated enthalpies (of metal halides, carbonyls and RuO₄), all four methods put the way from the gaseous precursor to the film too far uphill, by a mean 1.6 to 1.9 eV a molecule (47% to 57% of the mean size). Their spread doesn't show this error, and how it's shared among the steps is unknown.", "A random 162 steps were searched again on PET-MAD alone, about three times as hard and from another seed. In rev-vdW-DF2 its top was over 0.1 eV lower (about 14% of a typical barrier) in 24, and that much higher in 11. Only 10 of the lower ones were converged saddles that lead to the products, and those were at most 0.5 eV lower.", "As a test of the program alone, VASP made r²SCAN+rVV10 single points on the same structures for 1099 steps of smaller fragments without spin. Its barriers differed from our DFT code's by a mean 0.004 eV (0.6% of their mean size), and by at most 0.03."], "outcome": "The top is a saddle that was converged on DFT's forces, with a negative curvature along its mode. DFT relaxations from its two sides gave the structures before and after it. Those could stop at 0.05 eV/Å, so either may be a shelf and no true minimum. It's the highest point of a path of several stages, not all of which DFT followed. The saddle's mode hardly changes the reacting Ir–O or C–O distance, so it's mainly another motion, such as a turn, a slide or an approach to the slab.", "top_above_the_reactants_eV": {"rev-vdW-DF2": 1.28, "r²SCAN+rVV10": 1.29, "optB88-vdW": 1.22, "RPBE": 1.3, "range": "0.08 eV, 6% of their mean size (0.07 eV without RPBE)"}, "reaction_energy_eV": {"rev-vdW-DF2": -0.04, "r²SCAN+rVV10": -0.13, "optB88-vdW": 0.06, "RPBE": 0.18, "range": "0.31 eV, 302% of their mean size (0.19 eV without RPBE)", "signs": "differ"}, "rates": {"about": "By transition-state theory, at kT/h over the highest in free energy of the top and the two sides, with no tunnelling, diffusion or count of equivalent paths. Where two fragments meet, a constant is per site, and is to be multiplied by both coverages. The adsorbate's atoms vibrate harmonically on a rigid slab, with imaginary modes and those under 50 cm⁻¹ raised to that, which understates the entropy of what is loosely bound.", "°C": [200, 300, 400], "forward": {"rev-vdW-DF2_zero_point_change_to_the_top_eV": 0.05, "rev-vdW-DF2_prefactor_over_the_top_at_300_°C_per_s": "3.2e+12", "log10_rate_constant_per_s": {"rev-vdW-DF2": [-1.6, 0.8, 2.6], "r²SCAN+rVV10": [-1.7, 0.8, 2.5], "optB88-vdW": [-1.0, 1.4, 3.0], "RPBE": [-1.8, 0.7, 2.4], "range": [0.8, 0.7, 0.6], "range_without_RPBE": [0.7, 0.6, 0.5]}}, "backward": {"rev-vdW-DF2_zero_point_change_to_the_top_eV": 0.0, "rev-vdW-DF2_prefactor_over_the_top_at_300_°C_per_s": "1.7e+14", "log10_rate_constant_per_s": {"rev-vdW-DF2": [0.1, 2.6, 4.4], "r²SCAN+rVV10": [-1.0, 1.8, 3.7], "optB88-vdW": [1.8, 4.1, 5.6], "RPBE": [2.3, 4.4, 5.9], "range": [3.3, 2.6, 2.2], "range_without_RPBE": [2.8, 2.3, 1.9]}}}, "in_rev-vdW-DF2": {"apart": {"Ir(acac)2*": "Ir to 4 Ir; C to 1 Ir (×4); O to 1 Ir; O to 2 Ir", "O*": "O to 2 Ir", "Ir(acac)*": "Ir to 4 Ir; C to 1 Ir (×3); O to 1 Ir", "CH3C(O)2CHC(CH3)O*": "C to 1 Ir (×2); O to 2 Ir (×2); O to 1 Ir"}, "along_the_path": {"before": {"eV_against_the_top_on_the_structures_mesh": -0.28, "parting_Ir1–O29_Å": 2.25, "forming_C20–O30_Å": 1.38, "bonded": "Ir to 4 Ir; C to 1 Ir (×3); O to 1 Ir (×2); O to 2 Ir"}, "top": {"eV_against_the_top_on_the_structures_mesh": 0.0, "parting_Ir1–O29_Å": 3.15, "forming_C20–O30_Å": 1.37, "bonded": "Ir to 4 Ir; C to 1 Ir (×3); O to 1 Ir (×2); O to 2 Ir"}, "after": {"eV_against_the_top_on_the_structures_mesh": -0.04, "parting_Ir1–O29_Å": 3.23, "forming_C20–O30_Å": 1.36, "bonded": "Ir to 4 Ir; C to 1 Ir (×3); O to 1 Ir (×3); O to 2 Ir"}}, "at_the_top": {"bonds_to_the_slab_Å": {"Ir1–Ir(s)": [2.53, 2.53, 2.57, 2.6], "C6–Ir(s)": [2.12], "O7–Ir(s)": [2.07], "C8–Ir(s)": [2.27], "O21–Ir(s)": [2.04, 2.12], "C22–Ir(s)": [2.12], "O30–Ir(s)": [1.99]}, "own_bonds_Å": {"C2–C6": 1.52, "C6–O7": 1.36, "C6–C8": 1.53, "C8–C10": 1.47, "C10–C11": 1.5, "Ir1–O15": 2.11, "C10–O15": 1.27, "C16–C20": 1.53, "C20–O21": 1.51, "C20–C22": 1.54, "C22–C24": 1.47, "C24–C25": 1.51, "C24–O29": 1.25, "C20–O30": 1.37}, "bader_charge_e": -1.38, "bader_charges_e": {"Ir1": 0.24, "C2": 0.03, "C6": 0.49, "O7": -0.95, "C8": -0.13, "C10": 0.82, "C11": 0.01, "O15": -1.07, "C16": 0.03, "C20": 0.91, "O21": -0.87, "C22": -0.13, "C24": 0.87, "C25": -0.01, "O29": -1.09, "O30": -0.97}, "work_function_eV": {"clean": 5.81, "with_it": 4.75}, "d_band_centre_of_the_bonded_atoms_when_clean_eV": -2.03, "largest_move_of_a_slab_atom_Å": 0.18, "wavenumbers_cm-1": "44i 56 83 85 89 99 109 122 129 140 149 152 157 162 192 207 220 229 234 244 261 281 285 323 354 372 387 420 443 486 503 524 531 541 554 605 616 627 639 672 757 823 849 898 927 930 938 944 972 980 990 993 1002 1045 1083 1114 1116 1130 1162 1163 1287 1303 1328 1328 1337 1339 1388 1397 1405 1405 1414 1415 1425 1433 1446 1548 2909 2923 2932 2958 2979 2985 2988 2988 3007 3017 3022 3035 3047 3059", "structure_Å": "Ir1 0.00 0.00 1.71; C2 -2.04 -4.31 3.00; H3 -1.85 -3.94 4.02; H4 -3.11 -4.24 2.79; H5 -1.73 -5.37 2.93; C6 -1.25 -3.45 2.02; O7 -1.73 -2.17 2.00; C8 0.27 -3.63 2.11; H9 0.49 -4.65 2.46; C10 0.95 -2.65 2.97; C11 2.11 -3.14 3.78; H12 3.00 -3.17 3.13; H13 2.32 -2.43 4.60; H14 1.94 -4.15 4.17; O15 0.58 -1.45 3.14; C16 5.90 -0.16 3.79; H17 5.98 0.72 4.45; H18 6.83 -0.73 3.85; H19 5.07 -0.79 4.12; C20 5.70 0.30 2.35; O21 5.57 -0.98 1.57; C22 4.45 1.18 2.13; H23 4.65 2.17 2.56; C24 3.24 0.55 2.69; C25 2.39 1.36 3.64; H26 1.44 0.85 3.86; H27 2.95 1.48 4.59; H28 2.22 2.36 3.23; O29 3.00 -0.65 2.45; O30 6.81 1.00 1.96; Ir(s) -1.51 -1.29 0.14; Ir(s) -1.39 1.48 0.08; Ir(s) 1.35 -1.25 -0.02; Ir(s) 1.31 1.48 0.07; Ir(s) -1.43 -4.03 -0.02; Ir(s) 1.29 -3.95 0.11; Ir(s) 6.89 -1.30 0.04; Ir(s) 4.02 -1.26 0.14; Ir(s) 4.05 1.51 0.07; Ir(s) 6.84 1.51 0.04"}}, "notes": ["Whatever has over nine atoms other than H is in a wider cell than the rest. Each energy is taken against its own cell's clean slab."], "run_times": ["a search for a fragment's poses with the learned potential PET-MAD (154 atoms): 1,747 s on 16 vCPUs (AMD EPYC).", "a search for a step's saddles with the learned potential PET-MAD, 2 runs (155 atoms): 6,807 to 11,473 s each on 16 vCPUs (Intel Xeon).", "rev-vdW-DF2 search for a saddle and its ends in our DFT code, with the learned potential PET-MAD choosing the steps, 2 runs (155 atoms): 3,877 to 4,383 s each on 16 vCPUs (Intel Xeon).", "rev-vdW-DF2 relaxation of a slab in our DFT code (125 atoms): 186 s on 16 vCPUs (Intel Xeon).", "a run of our DFT code that needed more memory, 2 runs (125 to 155 atoms): 273 to 450 s each on 16 vCPUs (AMD EPYC, Intel Xeon).", "rev-vdW-DF2 single point on a slab in our DFT code, with a search for lower electronic states, 2 runs (125 to 155 atoms): 544 to 863 s each on 32 vCPUs (AMD EPYC, Intel Xeon).", "r²SCAN+rVV10 single point on a slab in our DFT code, with a search for lower electronic states, 2 runs (125 to 155 atoms): 405 to 726 s each on 16 vCPUs (AMD EPYC).", "optB88-vdW single point on a slab in our DFT code, with a search for lower electronic states, 2 runs (125 to 155 atoms): 155 to 679 s each on 16 vCPUs (AMD EPYC, Intel Xeon).", "RPBE single point on a slab in our DFT code, with a search for lower electronic states, 2 runs (125 to 155 atoms): 215 to 231 s each on 16 vCPUs (Intel Xeon).", "rev-vdW-DF2 single point on a slab in our DFT code, with a search for lower electronic states (125 atoms): 291 s on 16 vCPUs (Intel Xeon).", "searches for saddles and their ends with a learned potential, and not DFT (155 atoms): 41 s on one shared H100.", "rev-vdW-DF2 force constants of an adsorbate by finite differences in our DFT code, 5 runs (155 atoms): 1,316 to 3,805 s each on 16 vCPUs (AMD EPYC, Intel Xeon)."]}